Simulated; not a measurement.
{"formula": "Cu2ZnGeS4", "space_group": "Pmn2_1", "property": "band gap", "method": {"name": "HSE06, without phonons or spin–orbit coupling, but for the values that name the coupling", "program": "dft", "known_error": "In our tests on 80 compounds of Cu or Ag, HSE06 missed the measured gap by 0.35 eV on average, and was usually too narrow."}, "notes": ["The remaining notes are on the crystal's structure and ground state.", "A real form can lie above another if it is made at high pressure or temperature. DFT can also misrank two forms, as r²SCAN puts rutile above anatase, and hcp Co above bcc."], "caution": "The crystal's structure or ground state is in some doubt; see the notes after the results.", "values": {"band_gap_eV": 1.78, "gap_type": "direct", "valence_top_at": "Γ", "conduction_bottom_at": "Γ", "least_direct_gap_eV": 1.78, "band_gap_with_spin_orbit_eV": 1.77}, "measured": ["Measured: band gap 2.0 eV (orthorhombic).", "Measured: band gap 2.2 eV (orthorhombic).", "Measured: band gap 2.07 eV (10 K, polarized absorption).", "Measured: smallest direct gap 2.38 eV (300 K, electrolyte electroreflectance)."], "structure": {"cell": {"a": 7.414, "b": 6.48, "c": 6.171}, "sites": [["Cu", "4b", 0.2493, 0.1699, 0], ["Zn", "2a", 0, 0.3437, 0.4921], ["Ge", "2a", 0, 0.6671, 0.9923], ["S", "2a", 0, 0.3409, 0.872], ["S", "2a", 0, 0.6781, 0.3569], ["S", "4b", 0.244, 0.8378, 0.8684]], "relaxed_in": "r²SCAN", "starting_structure": "a calculated one from the Materials Project"}, "ground_state": {"method": "r²SCAN", "program": "dft", "energy_above_hull_meV_per_atom": 6, "band_gap_eV": 0.91, "magnetic_order": "none"}, "notes_on_the_results": {"notes": ["The gap with spin–orbit coupling is HSE06's, less the 0.01 eV that the coupling takes from the gap in r²SCAN on this structure.", "The remaining notes are on the crystal's structure and ground state.", "The crystal lies 6 meV per atom above another structure of this formula, one from our own calculations in space group I-4."]}, "run_times": {"this_property": ["HSE06 single point with band energies (16 atoms, 54 k-points, bands at 1 k-point): 1.7 min on 16 vCPUs (AMD EPYC).", "r²SCAN+SOC single point with band energies (16 atoms, 54 k-points, with a search for the band edges): 4.7 min on 16 vCPUs (AMD EPYC).", "Together these used 1.7 vCPU-hours.", "Of these, the runs added for a study of the band edges with spin–orbit coupling used 75 vCPU-minutes."]}}